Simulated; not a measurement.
{"material": "Bi(0001) on TaN-ended TaN(10−11) (tungsten carbide structure)", "family": "metal films on conducting carbides and nitrides", "design": {"metal": "Bi(0001)", "substrate": "theta-TaN(10-11):TaN"}, "interface": "Bi(0001) on TaN-ended TaN(10−11) (tungsten carbide structure)", "metal_structure": "α-arsenic", "model": "A clean film on a clean face, at 0 K. It is strained to a common cell with at least six of its atoms to a layer, and never to a smaller one or a multiple of that, even where the two lattices match, so it usually meets the face at many different sites. The work of adhesion is the work to part them, or twice the metal's surface energy if that is less. The contact angle follows from it by the Young–Dupré equation.", "method": "r²SCAN+rVV10 with PAW at 450 eV, in the DFT code. The learned potential PET-MAD searched for the face's reconstruction and the film's placing, and DFT relaxed the lowest that it found, with the ceramic's lower half held and the film's outer layers rigid. There is no dipole correction. Each material's crystal and surface energy, and an insulator's band edges, were calculated once beforehand, and aren't among this design's timed runs.", "check_against_measurements": {"summary": "The work of adhesion was compared with published wetting, mostly read at second hand (Samsonov 1980, Xiao 1996, Nicholas 1998, Frage 2002, and others). Nearly all is of liquid drops, whose works were divided by 0.78, the median ratio of the liquids' measured tensions to the calculated surface energies. Only six pairs on these crystals were scored, too few for a verdict. Changes between Ag, Cu, Co and Ni on TiN were 0.89 J/m² off, against 1.68 for predicting none. The one change of substrate was 2.7 J/m² off, against a single doubtful angle for Co on ZrN, so the least change is supported only for a change of metal. On TiN and TiC, Ag, Cu, Co and Sn came out 0.5 to 1.2 J/m² too high. Pairs that reacted in the laboratory or were disputed were left out, though some are allowed here, such as Co on TiC. The angle was not scored, and the height is unchecked. Those six are all on the rock salt structure. Two that were found later, Cu on Mo₂C and Ag on Ti₂SnC, were missed by 0.1 and 0.2 J/m². The second was calculated to wet fully, so its value is just twice silver's surface energy. The other structures are unchecked, as are films of Sb, Bi and compounds.", "properties": {"work of adhesion": {"bar": "missed, with an error in a change of 1.30 J/m² where at most 0.45 was allowed, on 4 independent changes where 8 were needed", "least_change_taken_as_resolved": "1.5 J/m²"}}}, "warnings": ["This face's ending names its highest atoms, or an ionic crystal's highest cation, which needn't make up its whole outer plane.", "There is no spin–orbit coupling, which weakens the bonds of metallic bismuth, and lowers the conduction edge of a compound of lead or bismuth."], "work_of_adhesion_J_per_m2": 0.62, "work_to_part_J_per_m2": 1.18, "work_to_part_before_sides_relax_J_per_m2": 1.26, "work_to_part_by_PET_MAD_J_per_m2": 0.97, "given_back_as_sides_relax_J_per_m2": {"film": 0.02, "ceramic": 0.06}, "contact_angle_degrees": 0, "metal_surface_energy_J_per_m2": 0.31, "ceramic_surface_energy_mean_of_both_faces_J_per_m2": 3.71, "first_layer_above_highest_ceramic_atom_angstrom": 2.65, "first_layer_to_nearest_ceramic_atom": {"Bi–N": {"least_angstrom": 3.21, "mean_angstrom": 3.33, "film_atoms": 6, "film_atoms_near_the_least": 6, "near_means_within_angstrom": 0.35}, "Bi–Ta": {"least_angstrom": 2.95, "mean_angstrom": 2.99, "film_atoms": 6, "film_atoms_near_the_least": 6, "near_means_within_angstrom": 0.35}}, "in_the_top_angstrom_of_a_cell_of_the_bare_face": "1 N and 1 Ta", "area_angstrom2": 101.2, "film_principal_strains": [0.0082, -0.0547], "angle_as_laid_between_film_shortest_in_plane_bond_and_face_shortest_repeat_degrees": 0.0, "k_mesh": [3, 2, 1], "crystals": ["TaN is indexed in P-6m2, with a = 2.930 Å, c = 2.880 Å, as DFT relaxed it. It started from the Crystallography Open Database's entry 1538016, which PET-MAD relaxed first.", "Bi is indexed in R-3m, with a = 4.521 Å, c = 12.034 Å, as DFT relaxed it. It started from the Crystallography Open Database's entry 9009658, which PET-MAD relaxed first."], "structure_relaxed_by_PET_MAD": {"cell_angstrom": [[-3.134, 8.212, 0.0], [-10.236, -5.474, 0.0], [0.0, 0.0, 31.361]], "elements": ["N", "N", "N", "N", "N", "N", "N", "N", "N", "Ta", "Ta", "Ta", "Ta", "Ta", "Ta", "Ta", "Ta", "Ta", "N", "N", "N", "N", "N", "N", "N", "N", "N", "Ta", "Ta", "Ta", "Ta", "Ta", "Ta", "Ta", "Ta", "Ta", "N", "N", "N", "N", "N", "N", "N", "N", "N", "Ta", "Ta", "Ta", "Ta", "Ta", "Ta", "Ta", "Ta", "Ta", "N", "N", "N", "N", "N", "N", "N", "N", "N", "Ta", "Ta", "Ta", "Ta", "Ta", "Ta", "Ta", "Ta", "Ta", "N", "N", "N", "N", "N", "N", "N", "N", "N", "Ta", "Ta", "Ta", "Ta", "Ta", "Ta", "Ta", "Ta", "Ta", "Bi", "Bi", "Bi", "Bi", "Bi", "Bi", "Bi", "Bi", "Bi", "Bi", "Bi", "Bi", "Bi", "Bi", "Bi", "Bi", "Bi", "Bi", "Bi", "Bi", "Bi", "Bi", "Bi", "Bi", "Bi", "Bi", "Bi", "Bi", "Bi", "Bi", "Bi", "Bi", "Bi", "Bi", "Bi", "Bi"], "positions_angstrom": [[-8.245, 3.135, 13.269], [-4.178, 3.119, 13.283], [-11.335, 0.391, 13.273], [-7.252, 0.376, 13.291], [-3.135, 0.367, 13.291], [-10.315, -2.366, 13.292], [-6.183, -2.366, 13.287], [-5.163, 5.868, 13.27], [-12.352, 3.122, 13.281], [-6.088, 3.956, 13.122], [-2.002, 3.949, 13.107], [-9.165, 1.215, 13.114], [-5.069, 1.205, 13.111], [-0.944, 1.206, 13.122], [-8.126, -1.532, 13.114], [-3.998, -1.53, 13.126], [-3.027, 6.69, 13.119], [-10.199, 3.945, 13.124], [-7.134, 5.122, 11.524], [-3.035, 5.119, 11.511], [-10.201, 2.386, 11.517], [-6.104, 2.376, 11.511], [-2.001, 2.372, 11.512], [-9.172, -0.363, 11.51], [-5.062, -0.365, 11.516], [-0.939, -0.357, 11.52], [-8.119, -3.1, 11.517], [-8.154, 3.164, 11.191], [-4.054, 3.159, 11.194], [-11.223, 0.424, 11.191], [-7.118, 0.421, 11.195], [-3.008, 0.42, 11.199], [-10.181, -2.317, 11.196], [-6.068, -2.316, 11.199], [-5.09, 5.9, 11.19], [-12.263, 3.162, 11.195], [-9.164, 4.344, 9.588], [-5.056, 4.341, 9.588], [-12.228, 1.606, 9.587], [-8.12, 1.604, 9.589], [-4.012, 1.604, 9.591], [-11.184, -1.134, 9.59], [-7.076, -1.132, 9.592], [-2.968, -1.13, 9.589], [-10.14, -3.868, 9.59], [-7.102, 5.13, 9.279], [-2.993, 5.13, 9.279], [-10.165, 2.392, 9.279], [-6.057, 2.392, 9.279], [-1.948, 2.392, 9.279], [-9.12, -0.345, 9.279], [-5.012, -0.345, 9.279], [-0.904, -0.345, 9.279], [-8.076, -3.082, 9.279], [-7.051, 3.58, 7.664], [-2.942, 3.58, 7.664], [-10.114, 0.843, 7.664], [-6.006, 0.843, 7.664], [-1.898, 0.843, 7.664], [-9.07, -1.894, 7.664], [-4.961, -1.894, 7.664], [-3.987, 6.318, 7.664], [-11.159, 3.58, 7.664], [-9.115, 4.36, 7.373], [-5.007, 4.36, 7.373], [-12.179, 1.623, 7.373], [-8.071, 1.623, 7.373], [-3.962, 1.623, 7.373], [-11.134, -1.114, 7.373], [-7.026, -1.114, 7.373], [-2.918, -1.114, 7.373], [-10.09, -3.852, 7.373], [-9.03, 2.825, 5.837], [-4.921, 2.825, 5.837], [-12.093, 0.087, 5.837], [-7.985, 0.087, 5.837], [-3.877, 0.087, 5.837], [-11.049, -2.65, 5.837], [-6.94, -2.65, 5.837], [-5.966, 5.562, 5.837], [-13.138, 2.825, 5.837], [-7.031, 3.588, 5.5], [-2.922, 3.588, 5.5], [-10.094, 0.85, 5.5], [-5.986, 0.85, 5.5], [-1.878, 0.85, 5.5], [-9.05, -1.887, 5.5], [-4.941, -1.887, 5.5], [-3.967, 6.325, 5.5], [-11.139, 3.588, 5.5], [-12.688, -1.188, 15.978], [-14.321, 2.97, 15.937], [-17.214, -0.254, 15.857], [-20.061, -3.479, 15.9], [-18.728, 3.864, 16.022], [-21.65, 0.691, 16.002], [-12.252, 1.342, 17.558], [-13.805, 5.436, 17.706], [-16.704, 2.211, 17.634], [-19.604, -0.978, 17.554], [-15.123, -1.828, 17.63], [-21.138, 3.173, 17.7], [-10.357, -0.105, 20.237], [-11.924, 4.0, 20.237], [-14.813, 0.807, 20.237], [-17.703, -2.386, 20.237], [-16.38, 4.913, 20.237], [-19.27, 1.72, 20.237], [-12.805, -0.866, 21.85], [-14.372, 3.24, 21.85], [-17.262, 0.047, 21.85], [-20.152, -3.147, 21.85], [-18.829, 4.153, 21.85], [-21.718, 0.959, 21.85], [-12.365, 1.567, 24.248], [-13.932, 5.673, 24.248], [-16.821, 2.48, 24.248], [-19.711, -0.714, 24.248], [-15.254, -1.626, 24.248], [-21.278, 3.392, 24.248], [-10.357, -0.105, 25.861], [-11.924, 4.0, 25.861], [-14.813, 0.807, 25.861], [-17.703, -2.386, 25.861], [-16.38, 4.913, 25.861], [-19.27, 1.72, 25.861]]}, "structure_relaxed_by_DFT": {"cell_angstrom": [[-3.134, 8.212, 0.0], [-10.236, -5.474, 0.0], [0.0, 0.0, 31.361]], "elements": ["N", "N", "N", "N", "N", "N", "N", "N", "N", "Ta", "Ta", "Ta", "Ta", "Ta", "Ta", "Ta", "Ta", "Ta", "N", "N", "N", "N", "N", "N", "N", "N", "N", "Ta", "Ta", "Ta", "Ta", "Ta", "Ta", "Ta", "Ta", "Ta", "N", "N", "N", "N", "N", "N", "N", "N", "N", "Ta", "Ta", "Ta", "Ta", "Ta", "Ta", "Ta", "Ta", "Ta", "N", "N", "N", "N", "N", "N", "N", "N", "N", "Ta", "Ta", "Ta", "Ta", "Ta", "Ta", "Ta", "Ta", "Ta", "N", "N", "N", "N", "N", "N", "N", "N", "N", "Ta", "Ta", "Ta", "Ta", "Ta", "Ta", "Ta", "Ta", "Ta", "Bi", "Bi", "Bi", "Bi", "Bi", "Bi", "Bi", "Bi", "Bi", "Bi", "Bi", "Bi", "Bi", "Bi", "Bi", "Bi", "Bi", "Bi", "Bi", "Bi", "Bi", "Bi", "Bi", "Bi", "Bi", "Bi", "Bi", "Bi", "Bi", "Bi", "Bi", "Bi", "Bi", "Bi", "Bi", "Bi"], "positions_angstrom": [[-8.272, 3.127, 13.266], [-4.203, 3.116, 13.286], [-11.359, 0.39, 13.276], [-7.274, 0.366, 13.294], [-3.156, 0.347, 13.295], [-10.339, -2.383, 13.296], [-6.204, -2.392, 13.292], [-5.202, 5.849, 13.265], [-12.382, 3.092, 13.276], [-6.069, 3.961, 13.107], [-1.988, 3.95, 13.097], [-9.146, 1.22, 13.1], [-5.056, 1.206, 13.097], [-0.935, 1.202, 13.103], [-8.115, -1.535, 13.103], [-3.985, -1.529, 13.111], [-3.0, 6.695, 13.113], [-10.173, 3.948, 13.116], [-7.139, 5.116, 11.509], [-3.034, 5.115, 11.51], [-10.203, 2.38, 11.509], [-6.1, 2.376, 11.512], [-1.994, 2.372, 11.514], [-9.165, -0.363, 11.513], [-5.057, -0.367, 11.517], [-0.943, -0.363, 11.511], [-8.118, -3.103, 11.517], [-8.162, 3.156, 11.189], [-4.054, 3.153, 11.187], [-11.226, 0.418, 11.189], [-7.118, 0.415, 11.188], [-3.013, 0.42, 11.19], [-10.183, -2.318, 11.188], [-6.077, -2.318, 11.195], [-5.099, 5.894, 11.191], [-12.272, 3.157, 11.194], [-9.16, 4.346, 9.591], [-5.05, 4.342, 9.589], [-12.223, 1.607, 9.59], [-8.114, 1.603, 9.588], [-4.008, 1.604, 9.588], [-11.179, -1.134, 9.588], [-7.072, -1.132, 9.59], [-2.963, -1.128, 9.59], [-10.136, -3.866, 9.59], [-7.102, 5.13, 9.279], [-2.993, 5.13, 9.279], [-10.165, 2.392, 9.279], [-6.057, 2.392, 9.279], [-1.948, 2.392, 9.279], [-9.12, -0.345, 9.279], [-5.012, -0.345, 9.279], [-0.904, -0.345, 9.279], [-8.076, -3.082, 9.279], [-7.051, 3.58, 7.664], [-2.942, 3.58, 7.664], [-10.114, 0.843, 7.664], [-6.006, 0.843, 7.664], [-1.898, 0.843, 7.664], [-9.07, -1.894, 7.664], [-4.961, -1.894, 7.664], [-3.987, 6.318, 7.664], [-11.159, 3.58, 7.664], [-9.115, 4.36, 7.373], [-5.007, 4.36, 7.373], [-12.179, 1.623, 7.373], [-8.071, 1.623, 7.373], [-3.962, 1.623, 7.373], [-11.134, -1.114, 7.373], [-7.026, -1.114, 7.373], [-2.918, -1.114, 7.373], [-10.09, -3.852, 7.373], [-9.03, 2.825, 5.837], [-4.921, 2.825, 5.837], [-12.093, 0.087, 5.837], [-7.985, 0.087, 5.837], [-3.877, 0.087, 5.837], [-11.049, -2.65, 5.837], [-6.94, -2.65, 5.837], [-5.966, 5.562, 5.837], [-13.138, 2.825, 5.837], [-7.031, 3.588, 5.5], [-2.922, 3.588, 5.5], [-10.094, 0.85, 5.5], [-5.986, 0.85, 5.5], [-1.878, 0.85, 5.5], [-9.05, -1.887, 5.5], [-4.941, -1.887, 5.5], [-3.967, 6.325, 5.5], [-11.139, 3.588, 5.5], [-12.738, -1.172, 15.983], [-14.361, 3.0, 15.927], [-17.247, -0.24, 15.848], [-20.117, -3.45, 15.875], [-18.787, 3.866, 16.029], [-21.704, 0.718, 16.018], [-12.319, 1.388, 17.504], [-13.855, 5.46, 17.706], [-16.741, 2.22, 17.596], [-19.651, -0.956, 17.506], [-15.197, -1.792, 17.58], [-21.202, 3.211, 17.691], [-10.353, -0.129, 20.15], [-11.92, 3.977, 20.15], [-14.81, 0.784, 20.15], [-17.699, -2.41, 20.15], [-16.377, 4.89, 20.15], [-19.266, 1.696, 20.15], [-12.802, -0.889, 21.763], [-14.369, 3.217, 21.763], [-17.258, 0.023, 21.763], [-20.148, -3.17, 21.763], [-18.825, 4.129, 21.763], [-21.715, 0.936, 21.763], [-12.361, 1.544, 24.161], [-13.928, 5.65, 24.161], [-16.817, 2.456, 24.161], [-19.707, -0.737, 24.161], [-15.25, -1.649, 24.161], [-21.274, 3.369, 24.161], [-10.353, -0.129, 25.774], [-11.92, 3.977, 25.774], [-14.81, 0.784, 25.774], [-17.699, -2.41, 25.774], [-16.377, 4.89, 25.774], [-19.266, 1.696, 25.774]]}, "work_of_adhesion_is_capped": "The calculated work to part is larger than the metal's own work of cohesion, so the work of adhesion is the latter. The work to part is the interface's, and a margin of under about 0.1 J/m² doesn't settle which would break first.", "run_times": ["search of a film's placings with PET-MAD (126 atoms): 109 s on 16 vCPUs (AMD EPYC).", "r²SCAN+rVV10 relaxation of a slab, 5 runs (36 to 126 atoms): 26 to 295 s each on 16 vCPUs (AMD EPYC)."]}